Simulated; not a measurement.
{"material": "amorphous Hf₅₉Ta₂₈Al₁₃ oxide", "family": "amorphous high-κ oxides", "design": {"base": "Hf", "second": "Ta", "second_percent": 28, "third": "Al", "third_percent": 13, "fourth": null, "fourth_percent": 0, "nitrogen": 0}, "nominal_atomic_percent": {"Al": 4.23, "Hf": 19.19, "O": 67.48, "Ta": 9.11}, "method": "One cell of this glass, which learned potentials quenched from the melt and DFT then relaxed. One cell's values scatter about the glass's. Springs kept the hot anions from pairing. So fast a quench leaves more disorder than a real glass has, and the composition may really crystallise or unmix. VASP then calculated the cells in r²SCAN+rVV10 at one k-point, without spin. A cell counts as relaxed if no force is over 0.15 eV/Å. A learned potential proposes how the ions follow a strain or a field, and directions in which it slides are pinned. That can leave one cell's modulus a fifth too high. The moduli are Voigt's averages, an upper bound. Neighbours are counted within 1.32 times the cation's usual distance to its three nearest anions, and their means are over the cations. The mean bond length averages each kind of bond's median. The formation energy is from the elements' crystals and molecules, whose runs had their own cutoff and k-meshes, with no correction. The electrons' responses are plain r²SCAN's. The spectrum is of independent electrons on a finer mesh, with the empty bands raised by HSE06's shift. Tauc's line is fitted where α is 30,000 to 200,000 per cm, and no gap is given where it ends well below the cells' lowest transitions. The index is at 633 nm, from ε∞ in a finite field, with that spectrum's dispersion.", "check_against_measurements": {"summary": "Against measurements on dense films and bulk glasses of oxides and oxynitrides, this method's mean error, and its root-mean-square error in a change, were: density 1% low and 5% (45 cases); Young's modulus 18% low and 21% (29 cases); index 1% high and 3% (34 cases); dielectric constant κ 3% low and 37% (76 cases); Tauc gap 13% low and 23% (31 cases, and 1 with no value). Over amorphous materials of all sorts, they were 1% high and 2% for 50 bond lengths, and 1% high and 13% for 53 coordination numbers. No formation energy or thermal conductivity was compared.", "properties": {"density": {"bar": "met", "least_change_taken_as_resolved": "12%"}, "Young's modulus": {"bar": "missed, with an error in a change of 21% (23% among films), against a bar of 11% and 64% for predicting no change", "least_change_taken_as_resolved": "26%"}, "refractive index": {"bar": "missed, with an error in a change of 4.1% among films, against a bar of 3.5% and 19% for predicting no change", "least_change_taken_as_resolved": "7%"}, "dielectric constant κ": {"bar": "missed, with an error in a change of 37% (45% among films), against a bar of 15% and 90% for predicting no change", "least_change_taken_as_resolved": "57%"}, "Tauc gap": {"bar": "missed, with an error in a change of 23%, against a bar of 9% and 39% for predicting no change", "least_change_taken_as_resolved": "26%"}, "mean bond length": {"bar": "missed, with an error in a change of 2.7% among films, against a bar of 2% and 22% for predicting no change", "least_change_taken_as_resolved": "4%"}, "mean coordination number": {"bar": "missed, with an error in a change of 13% (15% among films), against a bar of 10% and 69% for predicting no change", "least_change_taken_as_resolved": "17%"}}}, "atoms_in_the_cell": {"Al": 4, "Hf": 20, "O": 66, "Ta": 8}, "density_g_per_cm3": 8.547, "youngs_modulus_gpa": 140.021, "mean_coordination": 6.125, "mean_bond_length_angstrom": 2.054, "formation_energy_ev_per_atom": -3.473, "bulk_modulus_gpa": 126.822, "shear_modulus_gpa": 53.2, "failures": [], "structure_from_the_learned_potential": {"cubic_cell_side_angstrom": 10.653, "positions_angstrom": {"Al": [[5.615, 1.298, 2.251], [8.668, 6.776, 0.31], [4.528, 4.276, 1.5], [0.052, 0.937, 4.61]], "Hf": [[9.059, 9.408, 9.514], [3.931, 6.733, 9.984], [7.601, 4.105, 2.377], [3.55, 4.962, 7.302], [8.903, 6.495, 7.585], [2.197, 9.686, 9.955], [6.319, 7.514, 2.547], [9.025, 8.918, 5.573], [1.589, 3.157, 9.935], [7.844, 1.696, 5.083], [5.237, 4.172, 4.522], [3.374, 8.532, 6.804], [0.876, 0.633, 7.621], [9.332, 3.461, 7.591], [6.748, 4.546, 9.359], [3.217, 6.646, 3.97], [8.21, 10.002, 2.577], [6.782, 0.735, 7.943], [5.761, 9.686, 5.005], [0.55, 3.997, 5.007]], "O": [[1.977, 7.617, 10.192], [2.236, 9.757, 7.859], [4.978, 5.387, 8.865], [3.68, 5.66, 0.86], [7.668, 6.404, 9.553], [3.474, 2.954, 8.336], [8.47, 3.283, 9.629], [0.086, 2.153, 0.326], [1.032, 4.497, 0.802], [5.056, 3.66, 6.56], [9.73, 4.156, 3.313], [9.956, 7.572, 9.998], [2.27, 1.198, 9.55], [8.637, 0.76, 8.976], [8.745, 8.635, 7.711], [4.88, 8.014, 3.831], [3.924, 0.833, 2.631], [6.818, 9.739, 9.419], [8.877, 10.508, 0.725], [6.663, 0.669, 3.59], [8.639, 7.055, 5.723], [5.555, 3.068, 2.526], [0.227, 10.122, 9.188], [3.915, 4.824, 3.172], [8.048, 7.994, 1.44], [0.306, 7.227, 7.455], [4.62, 0.585, 8.189], [7.356, 8.722, 4.02], [3.569, 3.037, 0.381], [2.335, 1.322, 6.362], [1.059, 9.803, 1.018], [9.824, 9.005, 3.573], [6.194, 9.701, 1.851], [2.122, 4.969, 9.045], [0.384, 2.525, 8.31], [5.375, 7.668, 0.663], [2.514, 8.006, 2.628], [3.807, 10.599, 0.207], [7.824, 2.209, 7.044], [1.312, 5.469, 3.691], [6.279, 4.55, 0.714], [5.784, 1.099, 6.082], [7.624, 10.332, 6.032], [9.927, 2.342, 5.669], [3.758, 10.243, 5.137], [0.071, 7.164, 1.924], [8.074, 2.295, 1.591], [2.363, 7.736, 5.363], [6.516, 5.652, 3.242], [3.021, 6.885, 7.914], [5.351, 8.743, 6.633], [5.795, 1.094, 0.457], [7.216, 3.431, 4.391], [4.168, 8.735, 9.433], [1.282, 2.197, 4.082], [2.133, 4.202, 6.161], [9.164, 0.789, 3.759], [10.143, 5.186, 8.906], [7.729, 4.815, 7.574], [3.995, 2.424, 4.756], [5.986, 2.451, 9.015], [4.36, 5.802, 5.531], [10.017, 4.862, 6.348], [1.301, 10.426, 3.761], [8.916, 5.331, 1.278], [10.528, 10.446, 6.068]], "Ta": [[0.897, 8.842, 2.548], [0.115, 5.297, 2.162], [0.87, 6.498, 8.999], [8.993, 1.782, 0.042], [4.322, 1.701, 9.882], [2.873, 0.943, 4.11], [5.462, 9.543, 0.058], [4.122, 1.96, 6.745]]}}, "structure_relaxed_by_dft": {"cubic_cell_side_angstrom": 10.629, "positions_angstrom": {"Al": [[5.617, 1.303, 2.255], [8.652, 6.755, 0.297], [4.525, 4.27, 1.516], [0.062, 0.935, 4.597]], "Hf": [[9.041, 9.375, 9.502], [3.91, 6.722, 9.984], [7.601, 4.09, 2.391], [3.538, 4.96, 7.297], [8.868, 6.478, 7.565], [2.195, 9.675, 9.93], [6.312, 7.496, 2.543], [9.0, 8.883, 5.562], [1.587, 3.147, 9.905], [7.834, 1.681, 5.078], [5.246, 4.183, 4.529], [3.366, 8.526, 6.774], [0.863, 0.63, 7.599], [9.308, 3.452, 7.577], [6.719, 4.52, 9.335], [3.198, 6.626, 3.961], [8.202, 9.982, 2.568], [6.769, 0.698, 7.9], [5.744, 9.664, 4.984], [0.539, 3.999, 4.988]], "O": [[1.961, 7.602, 10.169], [2.224, 9.731, 7.836], [4.946, 5.373, 8.862], [3.67, 5.662, 0.898], [7.647, 6.384, 9.526], [3.457, 2.948, 8.331], [8.453, 3.284, 9.612], [0.091, 2.129, 0.319], [1.03, 4.492, 0.775], [5.052, 3.662, 6.558], [9.699, 4.146, 3.31], [9.933, 7.541, 9.944], [2.273, 1.186, 9.522], [8.618, 0.754, 8.95], [8.709, 8.622, 7.688], [4.869, 7.992, 3.821], [3.933, 0.841, 2.632], [6.805, 9.718, 9.4], [8.861, 10.478, 0.718], [6.656, 0.662, 3.584], [8.59, 7.018, 5.694], [5.558, 3.069, 2.54], [0.223, 10.102, 9.164], [3.9, 4.797, 3.19], [8.036, 7.979, 1.42], [0.283, 7.23, 7.398], [4.612, 0.59, 8.173], [7.347, 8.704, 4.008], [3.572, 3.04, 0.394], [2.327, 1.32, 6.336], [1.054, 9.796, 1.01], [9.808, 8.97, 3.561], [6.18, 9.667, 1.864], [2.127, 4.955, 9.025], [0.393, 2.525, 8.292], [5.367, 7.648, 0.664], [2.53, 7.996, 2.611], [3.802, 10.586, 0.224], [7.809, 2.185, 7.037], [1.307, 5.463, 3.679], [6.267, 4.533, 0.717], [5.768, 1.095, 6.054], [7.607, 10.313, 6.019], [9.92, 2.328, 5.668], [3.739, 10.202, 5.134], [0.08, 7.155, 1.886], [8.049, 2.277, 1.605], [2.33, 7.721, 5.344], [6.492, 5.631, 3.239], [2.975, 6.879, 7.9], [5.354, 8.731, 6.625], [5.802, 1.089, 0.465], [7.212, 3.419, 4.396], [4.145, 8.722, 9.417], [1.284, 2.201, 4.07], [2.126, 4.191, 6.15], [9.155, 0.782, 3.749], [10.122, 5.174, 8.861], [7.698, 4.789, 7.555], [3.997, 2.427, 4.75], [5.973, 2.445, 8.996], [4.35, 5.813, 5.534], [9.982, 4.854, 6.326], [1.301, 10.404, 3.758], [8.893, 5.314, 1.268], [10.503, 10.416, 6.048]], "Ta": [[0.903, 8.826, 2.54], [0.11, 5.29, 2.14], [0.882, 6.498, 8.941], [8.966, 1.773, 0.04], [4.317, 1.704, 9.872], [2.87, 0.953, 4.106], [5.452, 9.527, 0.067], [4.112, 1.968, 6.734]]}}, "run_times": ["melt and quench on the learned potential PET-MAD-S 1.6 (with VASP's single points, to correct its pressure), 6 runs (96 to 102 atoms): 4,846 to 7,751 s each on 4 vCPUs (AMD EPYC, Intel Xeon).", "r²SCAN+rVV10 relaxation in VASP, 6 runs (96 to 102 atoms): 255 to 2,541 s each on 16 vCPUs (AMD EPYC, Intel Xeon).", "r²SCAN response to a field in VASP, 4 runs (96 to 102 atoms): 1,152 to 2,354 s each on 16 vCPUs (AMD EPYC, Intel Xeon).", "r²SCAN+rVV10 force constants in VASP, 4 runs (96 to 102 atoms): 695 to 922 s each on 16 vCPUs (AMD EPYC, Intel Xeon).", "r²SCAN+rVV10 elastic constants in VASP, 6 runs (96 to 102 atoms): 805 to 2,781 s each on 16 vCPUs (AMD EPYC, Intel Xeon).", "HSE06 levels in VASP, 4 runs (96 to 102 atoms): 169 to 204 s each on 16 vCPUs (AMD EPYC, Intel Xeon).", "r²SCAN optical spectrum in VASP, 4 runs (96 to 102 atoms): 571 to 942 s each on 16 vCPUs (AMD EPYC, Intel Xeon)."]}